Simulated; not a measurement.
{"kind": "a ferroelectric domain wall in a random alloy", "material": "Al₀.₇₄₁Mg₀.₁₃₀Hf₀.₁₃₀N", "phase": "wurtzite (P6₃mc), whose non-polar parent has flat hexagonal layers. That phase is assumed, and needn't be the stable one, nor switch in practice", "condition": "on its own relaxed lattice", "wall": "180° wall on (10-10), the zigzag inversion boundary IDB*", "method": "Plane-wave PAW DFT at 0 K, with no applied field and no zero-point energy, in the DFT code, whose builds are named with the runs below. The main method is r²SCAN+rVV10, on whose forces the structures were relaxed. The periodic cell has 216 sites and two walls, and is 25 Å long. It holds one random arrangement (number 1), with the guests spread evenly over the planes, and its lattice is the single domain's, relaxed in the host's shape. The wall's energy is the mean of four walls, from two cells in which the domains have changed places, so that the alloy's local preference for either domain cancels. One wall was then put at four places, 2.8 Å apart, which climbing elastic bands join, with the wall held flat, so that all the rows of atoms in one plane reverse together. A wall that moves row by row meets lower barriers. The learned potential PET-MAD proposed starts and steps. It relaxed 6 shaken copies of each single domain, 11 of each place of the wall and several starting paths for each band, and DFT tried the lowest. A copy of a single domain in which a row had reversed wasn't counted, though in a rich alloy one can be lower. The values in r²SCAN, PBEsol, LDA and HSE06 are single points on the main method's structures, stretched as each one's lattice of the pure host is, which tend to agree better than separate relaxations would. In a rich alloy the pure host's stretch leaves the other methods under stress. The DFT code's energies are on a shifted 2×2×1 k-mesh, at a cutoff of 540 eV (510 in HSE06). Its search for lower electronic states was on for each of those points, which were closed shells, without spin.", "numerical_checks": "One arrangement in a small cell is only a sample. Along one series of AlScN the wall's energy strayed from a smooth trend by up to about 20%. Barriers hold only for the cell that is named, since in AlN eight lone defects' effects on one changed by 100% of their mean size, on average, in a cell of twice the area.", "series": ["The 180° wall on (10-10), the zigzag inversion boundary IDB*, in AlN alloyed with Mg and Hf in the ratio 1:1, in arrangement 1, changing the share of its Al that is replaced", "The 180° wall on (10-10), the zigzag inversion boundary IDB*, in AlN with about 25% of its Al replaced, in arrangement 1, changing the guests"], "lab_check": "No measured barrier or binding energy was found, nor any directly measured wall energy, so those are unchecked. The main method met five of six marks on walls' structure and gap, which were set beforehand. At GaN's (10-10) wall one domain's Ga layers lie 7.5 pm along c from the other's N layers, against a measured 8 ± 1 (7% less), and the wall expands by 4.7 pm, against 0 ± 4, which is the miss (1.7% of the planes' spacing; Labat et al., doi:10.1021/acsnano.5b03857). That plane is lower than (11-20), as is seen. The gap there is unchanged within 0.4%, where luminescence suggests a fall of 0.55% (arXiv:1607.04036). That met its mark only barely, so small changes of a gap shouldn't be trusted. In GaN with 31% Sc, the steps between facing columns are 2% larger for the metals, and 15% smaller for N, than those imaged in a film that its authors modelled at that share (arXiv:2312.08645).", "wall_energy_mJ_per_m2": {"r²SCAN+rVV10": 175, "r²SCAN": 167, "PBEsol": 167, "LDA": 177, "HSE06": 164}, "mean_barrier_of_the_three_steps_in_both_directions_mJ_per_m2": {"r²SCAN+rVV10": 345, "r²SCAN": 345, "PBEsol": 315, "LDA": 330, "HSE06": 340}, "agreement": "The methods agree on the sign of the wall's energy, and span 7% of the largest value. The methods agree on the sign of the mean barrier to one step of the wall, and span 9% of the largest value.", "frame": "The wall lies in the xy plane, with the domain A above it and B below, and a step moves it upwards, so that B grows. From the non-polar parent, A's cations are shifted against its anions towards +x, and B's towards −x, and at a 90° wall both towards +z as well. A row is a line of atoms along x.", "steps": [{"band": 1, "cations_in_the_rows_that_reverse": {"Al": 9, "Hf": 2, "Mg": 1}, "barrier_upwards_and_downwards_eV": {"r²SCAN+rVV10": [1.985, 2.586], "r²SCAN": [1.985, 2.585], "PBEsol": [1.82, 2.379], "LDA": [1.87, 2.441], "HSE06": [1.971, 2.576]}}, {"band": 2, "cations_in_the_rows_that_reverse": {"Al": 8, "Mg": 2, "Hf": 2}, "barrier_upwards_and_downwards_eV": {"r²SCAN+rVV10": [2.113, 1.864], "r²SCAN": [2.12, 1.865], "PBEsol": [1.943, 1.717], "LDA": [1.995, 1.771], "HSE06": [2.078, 1.835]}}, {"band": 3, "cations_in_the_rows_that_reverse": {"Al": 9, "Mg": 2, "Hf": 1}, "barrier_upwards_and_downwards_eV": {"r²SCAN+rVV10": [2.152, 1.759], "r²SCAN": [2.152, 1.763], "PBEsol": [1.962, 1.592], "LDA": [2.034, 1.662], "HSE06": [2.114, 1.694]}}], "in_r²SCAN+rVV10": {"lattice_Å": {"a": 3.21, "c": 5.002}, "shift_between_the_domains_as_a_share_of_the_pure_host's": 0.937, "wall's_area_in_the_cell_Å2": 96.4, "pure_host's_wall_energy_mJ_per_m2": 257, "bonds_and_charges": {"about": "An ion's neighbours are the counter-ions within 1.27 times the mean of its three shortest bonds.", "in_a_single_domain": {"Al": {"ions_by_number_of_neighbours": {"4": 80}, "shortest_mean_longest_bond_Å": [1.784, 1.904, 2.018], "least_and_most_Bader_charge": [2.49, 2.5]}, "N": {"least_and_most_Bader_charge": [-2.5, -2.03]}, "Mg": {"ions_by_number_of_neighbours": {"4": 14}, "shortest_mean_longest_bond_Å": [1.963, 2.059, 2.215], "least_and_most_Bader_charge": [1.69, 1.7]}, "Hf": {"ions_by_number_of_neighbours": {"4": 13, "5": 1}, "shortest_mean_longest_bond_Å": [1.949, 2.05, 2.415], "least_and_most_Bader_charge": [2.31, 2.36]}}, "within_2.9_Å_of_the_walls": {"Al": {"ions_by_number_of_neighbours": {"4": 35}, "shortest_mean_longest_bond_Å": [1.782, 1.898, 2.071], "least_and_most_Bader_charge": [2.49, 2.51]}, "N": {"least_and_most_Bader_charge": [-2.51, -2.11]}, "Mg": {"ions_by_number_of_neighbours": {"4": 6}, "shortest_mean_longest_bond_Å": [1.975, 2.069, 2.441], "least_and_most_Bader_charge": [1.69, 1.7]}, "Hf": {"ions_by_number_of_neighbours": {"4": 6, "5": 1}, "shortest_mean_longest_bond_Å": [1.936, 2.06, 2.472], "least_and_most_Bader_charge": [2.32, 2.38]}}}}, "gap_on_the_k-mesh,_which_misses_Γ,_in_a_single_domain_and_with_the_walls_eV": {"r²SCAN+rVV10": [3.18, 3.23], "HSE06": [3.98, 4.03]}, "structure_in_r²SCAN+rVV10": {"about": "The atoms within 2.9 Å of the plane where the domains were joined, in Å.", "cell": [[10.004, 0.0, 0.0], [0.0, 9.631, 0.0], [0.029, 1.559, 25.043]], "atoms": ["Al -0.325 6.285 -1.904", "N 2.803 6.565 -1.856", "Al -0.307 0.048 -1.953", "N 2.601 -0.036 -1.869", "Al -0.333 3.293 -1.892", "N 2.798 3.096 -1.937", "Al 4.621 6.358 -1.811", "N 7.741 6.266 -1.928", "Hf 4.652 0.031 -1.783", "N 7.732 0.111 -1.942", "Al 4.632 3.232 -1.856", "N 7.744 3.243 -1.900", "Al 2.038 7.974 -1.031", "N -0.031 8.010 -0.936", "Al 2.031 1.654 -1.075", "N 0.149 1.634 -1.172", "Mg 2.264 4.817 -0.944", "N 0.132 4.817 -0.891", "Hf 7.502 8.011 -0.932", "N 5.354 7.940 -0.899", "Al 7.305 1.697 -0.970", "N 5.362 1.703 -0.927", "Al 7.131 4.737 -1.000", "N 5.200 4.803 -0.972", "Al 0.286 8.009 1.002", "N 2.198 7.954 0.846", "Mg 0.157 1.640 0.894", "N 2.257 1.555 0.744", "Al 0.420 4.808 0.985", "N 2.267 4.923 1.085", "Al 5.363 8.039 1.021", "N 7.280 8.132 1.108", "Al 5.451 1.655 0.984", "N 7.418 1.591 0.929", "Al 5.244 4.742 0.935", "N 7.207 4.701 0.875", "Hf 2.727 9.660 1.840", "N -0.196 9.519 1.973", "Mg 2.831 3.171 1.802", "N -0.265 3.345 1.916", "Al 2.857 6.442 1.807", "N -0.210 6.430 1.903", "Al 7.923 9.718 1.966", "N 4.824 9.648 1.827", "Al 7.882 3.201 1.870", "N 4.856 3.170 1.751", "Hf 7.771 6.325 1.934", "N 4.826 6.446 1.852"]}, "run_times": ["r²SCAN+rVV10 relaxation of the unit cell, with starts or steps proposed by the learned potential PET-MAD, and its Berry phases (4 atoms): 26 s on 8 vCPUs (AMD EPYC).", "r²SCAN+rVV10 relaxations and elastic bands of a clean wall in the DFT code, with starts or steps proposed by the learned potential PET-MAD (36 atoms): 259 s on 8 vCPUs (AMD EPYC).", "r²SCAN+rVV10 single points, with a search for lower electronic states (36 atoms): 39 s on 8 vCPUs (AMD EPYC).", "r²SCAN+rVV10 relaxations of the alloy's two single domains, in the DFT code, with starts or steps proposed by the learned potential PET-MAD (216 atoms): 324 s on 16 vCPUs (AMD EPYC).", "r²SCAN+rVV10 relaxations of the alloy with the wall at one place, in the DFT code, with starts or steps proposed by the learned potential PET-MAD, 5 runs (216 atoms): 192 to 263 s each on 16 vCPUs (AMD EPYC).", "r²SCAN+rVV10 elastic bands of one step of the wall, in the DFT code, with starts or steps proposed by the learned potential PET-MAD, 3 runs (216 atoms): 2,586 to 3,033 s each on 16 vCPUs (AMD EPYC, Intel Xeon).", "r²SCAN+rVV10 single points, with a search for lower electronic states (216 atoms): 2,005 s on 16 vCPUs (AMD EPYC).", "r²SCAN relaxation of the unit cell, with starts or steps proposed by the learned potential PET-MAD, and its Berry phases (4 atoms): 22 s on 8 vCPUs (AMD EPYC).", "r²SCAN single points, with a search for lower electronic states (216 atoms): 1,506 s on 16 vCPUs (AMD EPYC).", "PBEsol relaxation of the unit cell, with starts or steps proposed by the learned potential PET-MAD, and its Berry phases (4 atoms): 20 s on 8 vCPUs (AMD EPYC).", "PBEsol single points, with a search for lower electronic states (216 atoms): 334 s on 16 vCPUs (AMD EPYC).", "LDA relaxation of the unit cell, with starts or steps proposed by the learned potential PET-MAD, and its Berry phases (4 atoms): 17 s on 8 vCPUs (AMD EPYC).", "LDA single points, with a search for lower electronic states (216 atoms): 361 s on 16 vCPUs (AMD EPYC).", "HSE06 relaxation of the unit cell, with starts or steps proposed by the learned potential PET-MAD (4 atoms): 19 s on 8 vCPUs (AMD EPYC).", "HSE06 single points, with a search for lower electronic states (216 atoms): 172 s on one H200."]}